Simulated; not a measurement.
{"formula": "BiTiS3", "space_group": "Pnma", "property": "Bader charges", "method": {"name": "r²SCAN+rVV10, with Bader's analysis of the density", "program": "our DFT code", "known_error": "In our tests on over 100 crystals, our DFT code's and VASP's mean charges of an element differed by 0.01 e in the median, and by about 0.3 e at most, in perchlorates, where our DFT code's match a calculation with all the electrons."}, "notes": ["Sites are numbered by element in the order of the structure's list, and are given only where an element's atoms differ by 0.05 e or more.", "A Bader charge is not an oxidation state: in a salt it's usually smaller, and in an alloy it also counts how the atoms share the space.", "Our own script averages the atoms' charges, and gives any maximum of the density on a bond between two like atoms of a non-metal or metalloid to those atoms.", "Electrons between the atoms, as in an electride, count as an atom's unless the density has a maximum there.", "The values leave out spin–orbit coupling.", "The remaining notes are on the crystal's structure and ground state.", "Without a U, r²SCAN+rVV10 can turn an insulating sulfide or selenide with moments into a metal, as r²SCAN did GaV₄S₈ in our tests, though most such metals had no gap in HSE06 either.", "r²SCAN+rVV10 can give a metal moments that are too large, or that the real one lacks, and can choose the wrong order."], "caution": "The crystal's structure or ground state is in some doubt; see the notes after the results.", "structure": {"cell": {"a": 8.617, "b": 3.69, "c": 13.429}, "sites": [["Bi", "4c", 0.0094, 0.25, 0.1583], ["Ti", "4c", 0.1378, 0.25, 0.5412], ["S", "4c", 0.0083, 0.25, 0.3846], ["S", "4c", 0.1722, 0.25, 0.9879], ["S", "4c", 0.2869, 0.25, 0.7045]], "relaxed_in": "r²SCAN+rVV10", "starting_structure": "a calculated one from the Alexandria database"}, "values": {"mean_charges_e": {"Bi": 1.33, "Ti": 1.71, "S": -1.01}, "charges_of_unlike_sites_e": {"S1": -1.12, "S2": -1.04, "S3": -0.89}, "mean_basin_volumes_Å3": {"Bi": 22.5, "Ti": 9.7, "S": 24.8}}, "ground_state": {"method": "r²SCAN+rVV10", "program": "our DFT code", "energy_above_hull_meV_per_atom": 36, "magnetic_order": "ferromagnetic", "kind_of_order_is_decided_in_this_method": false}, "notes_on_the_results": {"notes": ["The remaining notes are on the crystal's structure and ground state.", "The magnetic order is undecided, since the lowest states are too close to rank with confidence."]}, "run_times": {"this_property": ["Our DFT code, r²SCAN+rVV10 single point with Bader charges (20 atoms, 224 k-points, spin-polarised): 84 s on 16 vCPUs (AMD EPYC)."]}}